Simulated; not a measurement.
{"film": "Ni2Si", "face": "δ-Ni₂Si(100)", "precursor": "Ni(CH2CHCH2)Cp", "co_reactants": ["SiH2Cl2"], "abbreviations": {"CpH": "cyclopentadiene, C5H6", "Cp": "cyclopentadienyl, C5H5"}, "about": "A calculated cycle of thermal atomic layer deposition (ALD), in growth on one face of the film itself, so it says nothing of nucleation on another material. Its values are calculated, and use a measurement only where they say so. The precursor and the process may never have been tried, and volatility wasn't calculated. * marks an adsorbed species, (g) a gas and (s) a solid. Formulas show which atoms are joined, and no multiple bonds.", "caveat": "In rev-vdW-DF2's tests of this slab with Cl, CO and an adatom, a finer k-mesh than the energies' moved an energy of adsorption by up to 0.007 eV (0.5%), a wider cell (where the site was the same) by 0.009 eV (0.7%), and more held layers by 0.07 eV (5.0%), where the percentages are of those energies' mean size. The film is taken to be this form of the crystal, though it may grow in another, or be amorphous.", "series": ["Thermal ALD on δ-Ni₂Si(100) with SiH2Cl2, in which the metal's precursor changes", "Thermal ALD on δ-Ni₂Si(100) from Ni(CH2CHCH2)Cp, in which the co-reactant changes", "Thermal ALD from Ni(CH2CHCH2)Cp and SiH2Cl2, in which the film or its face changes"], "conditions": "Ni(CH2CHCH2)Cp at 10 Pa for 2 s, then SiH2Cl2 at 100 Pa for 10 s, each followed by 5 s in vacuum.", "method": {"slab": "The slab was cut from the crystal at rev-vdW-DF2's lattice (a = 5.016, b = 3.715, c = 7.040 Å), and is 6.9 Å thick, with its lowest 44% of atoms held and Ni outermost. In rev-vdW-DF2 it had the lowest surface energy, by only 1 to 3%, of 57 endings of 9 low-index faces that aren't polar, each in its smallest cell, at chemical potentials midway between those of the film's equilibria with its two neighbouring solids.", "dft": "Plane-wave PAW DFT in our DFT code. Each adsorbed fragment and each step was calculated alone on a slab about 11 to 14 Å wide. Learned potentials proposed poses and paths, and rev-vdW-DF2 gave the structures and the adsorbates' harmonic vibrations. r²SCAN+rVV10, optB88-vdW and RPBE are single points on those. optB88-vdW is close kin to rev-vdW-DF2, so their agreement shows little. RPBE has no dispersion, and can leave a molecule unbound on those structures, which acts as a false barrier to its landing, so its kinetics means little for bulky precursors.", "network": "The steps were listed by rule: the loss of each ligand, the scissions of small fragments, chosen transfers of H and of ligands, and the ways to volatile products. A step outside that list may be faster. A metal complex or silane that any of our cycles doses is taken only in the pose in which it lands, even where a step makes it on the face. Some have a form that is lower by 0.2 to about 2 eV, so such a step can be far too slow. A larger ligand breaks down only by the one or two routes that a rough search with the learned potential PET-MAD found easiest, and takes H in one order. That choice matters: for one Ru precursor, adding other cycles' carbon fragments cut the growth 7 to 600 times, and the precursor's own deposition thousands of times.", "rates": "Harmonic transition-state theory, on the adsorbates' own modes less a saddle's lowest, with those under 50 cm⁻¹ raised to that, and ideal gases with their full entropy. There's no tunnelling, and equivalent paths count once. Diffusion and a molecule's landing in its adsorbed state are assumed to have no barrier. An atom joins or leaves a solid, with no barrier, as a bare adatom. On a flat face a lone one usually lies well above the solid, so the last ligand may leave more easily at a real step or island. A metal atom can also do so with one of the face's O, as at a kink, and in a further run with one halogen. Either can give etching, which may or may not be real. Where DFT's layers of a compound film's own elements, or of Al or Zn, gather into islands, atoms also pass straight between those and the solids, which can speed etching as well as growth, though a step's values are a lone adatom's. Other atoms first have to leave theirs.", "simulation": "Our own mean-field rate equations, with 15 sites a nm² and nothing fitted to measurements, ran from the clean face for up to 100 cycles. Residues can go on building up for thousands, so even a growth that isn't marked as still changing may later fall, or stop. By-products never return, one with a metal, Si or B but no C or H leaves no faster than its vapour pressure in that functional allows (where it isn't also a reactant, and the calculated solids and 100 Pa of O2 can make it up; RPBE's is often many powers of ten above the others', and can give false etching), and the face keeps its structure. In a cycle, residues stay on top and block the face, and a solid that their chemical potentials favour is only noted. The precursor was also run by itself, on the steps that all its cycles on this face share, and once more with its metal's carbides, nitrides, oxides and phosphides free to grow and one atomic layer of the film within reach. Any carbon of its own can also become graphite, with no barrier, in a third such run, and in no other. In those three its own O, and its N except on a nitride, are crowded as its other fragments are. No other solid has a surface of its own, so the model can miss the growth of an oxide that ends a real window. The cycles ended sooner only where they repeated exactly, or were very slow to integrate. Any others are marked as still changing if their deposit varied by over 5% plus 0.005 atoms a nm² in the last 30, unless they swing. A swing's mean can depend on the time steps. The metal and each calculated compound of the film's two elements can grow, with no barrier to nucleation or to mixing, though a bare metal atom reaches a compound only through its pure solid, and one atomic layer of the earlier film can react in each cycle, or in the whole of a reactant's run by itself. Many windows rest on that depth. Si or B that nothing takes up stays adsorbed, so its dose limits itself by assumption. Bare foreign adatoms that are under 1e-20 a site name no solid, unless the face also holds islands of them, or bare carbon chains.", "crowding": "A fragment's binding weakens as in DFT's layers of it, or of one with the same two or more atoms other than H, and steeply beyond the densest, which a small cell can make too sharp for a large ligand. Any other, and NH3, is raised by the layer's spreading pressure times its van der Waals footprint, and if it's volatile by at most its binding. Any attraction in DFT's layers is left out, unless single atoms gather into islands. A gas with a calculated vapour pressure counts as volatile above 1e-4 Pa, a sharp switch that can itself start or stop the growth. Only this cycle's own layers lend their curves, so another cycle on this face may crowd the same fragment differently. A molecule that may lie on top of the layer takes almost no room, so one that evaporates slowly can pile up past a layer. A metal complex's saddle is raised as its reactants are, and any other by the mean of its two sides. There are no hydrogen bonds between unlike species, so NH3 and H2O are hindered too much. In 5678 of our rev-vdW-DF2 calculations of a fragment or a saddle in a layer of another, made after this rule was chosen, the mean rise was 0.52 eV, and 0.80 eV by this rule, whose mean error was 0.50 eV (77% of the rises' mean size). 40% of those layers were of O, CO, Cl or F, and 75% on pure metals. A full layer can jam, since a step's products need their whole size in it, which can give a false lack of growth. Growth can be very sensitive to those sizes: making one residue 7% smaller cut one cycle's a hundredfold, and giving fragments that differ only in H their own sizes, in place of one, moved some onsets by over 200 K, in several functionals alike. The model also assumes that H crowds only H, that bare metal atoms crowd only each other, that a co-reactant's own O, N, halogen, Si, B, Al or Zn species crowd only each other (but for O beside a halide or oxide precursor), and that all the rest crowd each other. In DFT's layers those groups do crowd each other. The assumption stands in for a real layer's defects and for reactions on top of it, so the groups' amounts can add up to more than a real face holds. One further run has a single group. Where a layer was calculated in two cells, and its lone fragment binds more strongly in the wider one than in the narrower, that gain is left out, as is any smaller repulsion."}, "checks_against_measurements": ["This model missed our pass mark against published processes (70% of each outcome right, and temperatures within 50 K, better than guessing their median and 75% in order). So did an earlier version, whose cases guided its changes. It ran at its own doses, on flat faces, and is fitted to no case, but wasn't built blind to any. Growth counted, self-limited or not, at any temperature that the paper tried, unless one foreign solid stayed favoured. The figures are rev-vdW-DF2's. Its new cases are too few for a pass. Of 6 processes that grew the metal, it grew it in 3, but all of those are just old cases with one more dose. In 6 that grew an oxide or a nitride, it grew no metal, but nothing else either. For 7 precursors, its temperatures of decomposition were a mean 219 K from the published ones (42% of the absolute temperature; +162 K with its sign), or 120 K (23%; +40 K) if their carbon can become graphite, against 85 K for guessing their median. Many of the published ones are only upper bounds, and one is disputed. On the old cases, which are no test of the changes, it grew the metal in 19 of the 24 that did (RPBE in 4, and rev-vdW-DF2 in 2 if every adsorbate crowds every other), and wrongly in 3 of the 11 that didn't. It was off by 78 K (16%; +58 K) in 18 lowest reported temperatures of growth, against 47 K for guessing, and by 267 K (50%; +255 K) in 8 of decomposition, or 126 K (24%; +37 K) with graphite, against 86 K. Temperatures outside 50 to 650 °C count as those ends, and without graphite 9 of the 15 precursors didn't decompose below 650 °C. Most of the processes that grew the metal burn the ligands of Ru, Rh or Ir, and none confirms the model's growth from a chloride, or of a silicide or an aluminide.", "Against the tabulated enthalpies of 26 whole reactions of 12 precursors (halides, carbonyls and RuO₄), for each molecule of precursor, the mean absolute error was 1.57 eV (47% of the mean size) in rev-vdW-DF2, 1.59 (47%) in r²SCAN+rVV10, 1.94 (57%) in optB88-vdW and 1.76 (52%) in RPBE. Every one was too far uphill in every method, so the methods' spread doesn't show this error. VASP repeated three of them in all but RPBE, and was a further 0.05 to 0.36 eV uphill (2% to 13% of the error). In rev-vdW-DF2, 93 differences between them of over 0.3 eV (5.1 on average) were 15% off, and 95% had the right sign. So rev-vdW-DF2 missed our pass mark (0.5 eV and 15%). For 3 that burn two precursors' ligands, the mean absolute error was 5.53 eV (8.9% of the mean size) in rev-vdW-DF2, 4.46 (7.1%) in r²SCAN+rVV10, 5.67 (9.1%) in optB88-vdW and 4.88 (7.8%) in RPBE. So rev-vdW-DF2 missed our pass mark (the same).", "Against 15 barriers of small molecules on Ru, Rh, Ir and NiAl, derived from measurements (three are those of functionals that match molecular beams, one of them RPBE), the mean absolute error was 0.41 eV (46% of the mean size) in rev-vdW-DF2, 0.50 (55%) in r²SCAN+rVV10, 0.35 (39%) in optB88-vdW and 0.16 (18%) in RPBE. On average rev-vdW-DF2 put the 7 from the gas 0.56 eV (77%) too low, the 5 splittings on the surface 0.29 eV (31%) too low and the 3 recombinations 0.28 eV (22%) too high. In rev-vdW-DF2, 29 differences between them of over 0.2 eV (0.87 on average) were 58% off, and 86% had the right sign. So rev-vdW-DF2 missed our pass mark (0.2 eV and 25%, with differences under 50% off and 85% right in sign). RPBE met it. Trends between faces are barely tested. No measured case had a halogen, a precursor or a large ligand, or was on Mo or a silicide.", "Against 9 binding energies of H, O and small molecules on Ru, Rh and Ir, derived from measurements, the mean absolute error was 0.33 eV (29% of the mean size) in rev-vdW-DF2, 0.49 (43%) in r²SCAN+rVV10, 0.33 (29%) in optB88-vdW and 0.29 (25%) in RPBE. In rev-vdW-DF2, all of them were too strong. RPBE's error is mostly that of NH₃ and two alkanes, which it binds too weakly or not at all. In rev-vdW-DF2, 7 differences between them of over 0.2 eV (0.61 on average) were 25% off, and 100% had the right sign. So rev-vdW-DF2 missed our pass mark (0.2 eV and 25%, with differences under 50% off and 85% right in sign). Trends between faces are barely tested. No measured case had a halogen, a precursor or a large ligand, or was on Mo or a compound."], "this_network": {"fragments": 86, "steps": {"with a saddle": 125, "with no saddle on their lowest proposed path": 2, "with an estimated top": 1, "dropped, since a fragment of theirs falls apart by itself": 1}, "layers": 15}, "how_steps_are_given": "Each functional's list is the reaction energy and the barrier (electronic, in eV), and log10 of the rate constant per second at 200, 300 and 400 °C. All are for the bare face, and count from reactants that lie apart, so crowding changes them. A rate is the constant times each reactant's coverage, and a landing's is for one site at its dose's pressure. The bonds and the prefactor are rev-vdW-DF2's, and the prefactor goes with the electronic barrier at 300 °C. The lists of fastest steps rank only scissions, chosen transfers and desorption, and not additions or most other reverse steps, which may be faster.", "cycle": {"simulation": "rev-vdW-DF2's at 225 °C", "outcome": "self-limited growth, off the film's composition, with solid SiC favoured", "its last cycle's balance for each Ni atom, to two figures, without traces but with side reactions, which an endless supply of gas can make huge": "Ni(CH2CHCH2)Cp(g) + 19000 SiH2Cl2(g) → 0.78 NiSi2(s) + 0.22 NiSi(s) + CpH(g) + 3.6 SiHCl3(g) + CH3CHCH2(g) + 19000 SiCl2(g) + 19000 H2(g)", "route": "One closed route along that cycle's net flows, for one unit of NiSi2. Others run beside it, so its net reaction needn't be the balance.", "net": {"reaction": "Ni(CH2CHCH2)Cp(g) + 6 SiH2Cl2(g) → NiSi2(s) + CpH(g) + 4 SiHCl3(g) + CH3CHCH2(g) + 3 H2(g)", "electronic energy, and free energy at 200, 300 and 400 °C with each gas at 1 bar, in eV": {"rev-vdW-DF2": [-2.55, -3.41, -3.59, -3.78], "r²SCAN+rVV10": [-2.58, -3.44, -3.62, -3.8], "optB88-vdW": [-2.25, -3.12, -3.3, -3.48], "RPBE": [-2.07, -2.93, -3.11, -3.3]}, "agreement": "The functionals agree on the sign at 300 °C, where they differ by up to 0.51 eV, or 15% of its mean size.", "by_other_methods": {"about": "Enthalpy at 298 K, partly from measurement. The gases and the solid's free atoms are in each method, in Gaussians, with rev-vdW-DF2's vibrations. The atoms condense by their elements' measured enthalpies of sublimation (CRC Handbook, 2000), and a compound forms from its elements in rev-vdW-DF2. It has no spin–orbit coupling, whose lowering of a heavy atom would put deposition further downhill. No rate or simulation uses it. Against the tabulated enthalpies of 12 reductions of gaseous halides and oxides by H₂, the mean absolute error was 0.46 eV (20% of the mean size) in ωB97M-V, 0.55 (23%) in ωB97M(2) and 0.35 (15%) in CCSD(T). So ωB97M-V missed our pass mark (0.5 eV and 15%). On the 26 reactions by which the slabs' methods were checked, the mean absolute error was 0.72 eV (21% of the mean size) in ωB97M-V, 0.85 (25%) in ωB97M(2) and 0.32 (9.4%) in CCSD(T). On the 3 that burn ligands, the mean absolute error was 1.68 eV (2.7% of the mean size) in ωB97M-V, 1.68 (2.7%) in ωB97M(2) and 0.32 (2.1%) in CCSD(T) (on the 1 that gave a value). No scored case had Rh or Ir. The double hybrid ωB97M(2) can break down on Ni and Co complexes: it gives 4.0 eV for Ni(CO)4 → Ni + 4 CO, over twice CCSD(T)'s 1.9. No scored case had Co.", "enthalpy_at_25_°C_eV": {"CCSD(T)": -2.25, "ωB97M-V": -3.09, "ωB97M(2)": -1.15}}}, "doses": [{"dose": "Ni(CH2CHCH2)Cp", "sum": "Ni(CH2CHCH2)Cp(g) + 3 Si* → NiSi2(s) + cyclo[CH(Si)CHCHCHCH]* + 3/4 CH3CHCH2(g) + 1/4 CHCHC*", "steps": [{"step": "Ni(CH2CHCH2)Cp(g) → Ni(CH2CHCH2)(Cp)*", "rev-vdW-DF2": [-3.25, 0.0, 3.8, 3.8, 3.7], "r²SCAN+rVV10": [-3.56, 0.0, 3.8, 3.8, 3.7], "optB88-vdW": [-3.1, 0.0, 3.8, 3.8, 3.7], "RPBE": [-1.29, 0.0, 3.8, 3.8, 3.7]}, {"step": "Ni(CH2CHCH2)(Cp)* → Ni(Cp)* + CH2CHCH2*", "times": "3/4", "rev-vdW-DF2": [-0.4, 0.18, 11.0, 11.3, 11.6], "r²SCAN+rVV10": [-0.34, 0.22, 10.6, 11.0, 11.3], "optB88-vdW": [-0.49, 0.14, 11.4, 11.7, 11.9], "RPBE": [-0.64, 0.14, 11.4, 11.6, 11.9], "bonds_at_the_saddle": "Ni–C 2.07 Å", "log10_prefactor": 12.9}, {"step": "Ni(CH2CHCH2)(Cp)* → Ni(CH2CHCH)(Cp)* + H*", "times": "1/4", "rev-vdW-DF2": [0.17, 0.45, 9.5, 10.0, 10.4], "r²SCAN+rVV10": [0.12, 0.44, 9.6, 10.1, 10.5], "optB88-vdW": [0.26, 0.53, 8.6, 9.3, 9.8], "RPBE": [0.23, 0.53, 8.6, 9.3, 9.8], "bonds_at_the_saddle": "C–H 1.66 Å", "log10_prefactor": 14.0}, {"step": "Ni(CH2CHCH)(Cp)* → Ni(Cp)* + CH2CHCH*", "times": "1/4", "rev-vdW-DF2": [0.05, 0.38, 9.3, 10.0, 10.5], "r²SCAN+rVV10": [0.09, 0.4, 9.1, 9.9, 10.4], "optB88-vdW": [-0.05, 0.37, 9.4, 10.1, 10.6], "RPBE": [-0.13, 0.35, 9.7, 10.3, 10.8], "bonds_at_the_saddle": "Ni–C 2.66 Å", "log10_prefactor": 13.4}, {"step": "Ni(Cp)* → Ni* + (Cp)*", "rev-vdW-DF2": [0.34, 0.6, 6.6, 7.8, 8.6], "r²SCAN+rVV10": [0.47, 0.65, 6.0, 7.3, 8.2], "optB88-vdW": [0.32, 0.58, 6.8, 7.9, 8.7], "RPBE": [0.31, 0.54, 7.2, 8.2, 9.0], "bonds_at_the_saddle": "Ni–C 2.86 Å", "log10_prefactor": 13.0}, {"step": "(Cp)* + Si* → cyclo[CH(Si)CHCHCHCH]*", "rev-vdW-DF2": [-0.32, 0.34, 8.3, 9.0, 9.5], "r²SCAN+rVV10": [-0.57, 0.21, 9.8, 10.2, 10.5], "optB88-vdW": [-0.26, 0.37, 8.0, 8.7, 9.3], "RPBE": [-0.25, 0.37, 8.0, 8.7, 9.3], "bonds_at_the_saddle": "Si–C 2.94 Å", "log10_prefactor": 12.0}, {"step": "CH2CHCH* → CHCHCH* + H*", "times": "1/4", "rev-vdW-DF2": [0.05, 0.55, 8.5, 9.3, 9.8], "r²SCAN+rVV10": [-0.02, 0.56, 8.3, 9.1, 9.7], "optB88-vdW": [0.14, 0.6, 7.9, 8.8, 9.5], "RPBE": [0.14, 0.66, 7.2, 8.3, 9.0], "bonds_at_the_saddle": "C–H 1.71 Å", "log10_prefactor": 14.1}, {"step": "CHCHCH* → CHCHC* + H*", "times": "1/4", "rev-vdW-DF2": [0.21, 0.65, 7.5, 8.5, 9.3], "r²SCAN+rVV10": [0.17, 0.62, 7.8, 8.8, 9.4], "optB88-vdW": [0.32, 0.76, 6.3, 7.5, 8.4], "RPBE": [0.3, 0.79, 6.0, 7.2, 8.2], "bonds_at_the_saddle": "C–H 1.74 Å", "log10_prefactor": 14.2}, {"step": "CH2CHCH2* + H* → CH3CHCH2*", "times": "3/4", "rev-vdW-DF2": [-0.22, 0.45, 8.0, 8.8, 9.4], "r²SCAN+rVV10": [-0.21, 0.44, 8.2, 9.0, 9.6], "optB88-vdW": [-0.3, 0.48, 7.7, 8.6, 9.2], "RPBE": [-0.34, 0.48, 7.7, 8.6, 9.2], "bonds_at_the_saddle": "C–H 1.58 Å", "log10_prefactor": 12.8}, {"step": "CH3CHCH2* → CH3CHCH2(g)", "times": "3/4", "rev-vdW-DF2": [1.38, 1.38, 3.0, 5.4, 7.0], "r²SCAN+rVV10": [1.55, 1.55, 1.2, 3.9, 5.8], "optB88-vdW": [1.37, 1.37, 3.1, 5.5, 7.1], "RPBE": [0.62, 0.62, 11.1, 12.1, 12.7], "log10_prefactor": 17.5}, {"step": "Ni* → Ni(s)", "reaction_energy_eV": {"rev-vdW-DF2": -0.06, "r²SCAN+rVV10": -0.2, "optB88-vdW": -0.02, "RPBE": 0.08}}, {"step": "1/2 Ni(s) + Si* → 1/2 NiSi2(s)", "times": "2", "reaction_energy_eV": {"rev-vdW-DF2": -0.05, "r²SCAN+rVV10": -0.16, "optB88-vdW": -0.03, "RPBE": 0.04}}]}, {"dose": "SiH2Cl2", "sum": "cyclo[CH(Si)CHCHCHCH]* + 6 SiH2Cl2(g) + 1/4 CHCHC* → CpH(g) + 4 SiHCl3(g) + 1/4 CH3CHCH2(g) + 3 H2(g) + 3 Si*", "steps": [{"step": "SiH2Cl2(g) → SiH2Cl2*", "times": "6", "rev-vdW-DF2": [-1.85, 0.0, 4.9, 4.9, 4.8], "r²SCAN+rVV10": [-2.15, 0.0, 4.9, 4.9, 4.8], "optB88-vdW": [-1.72, 0.0, 4.9, 4.9, 4.8], "RPBE": [-1.02, 0.0, 4.9, 4.9, 4.8]}, {"step": "SiH2Cl2* → SiHCl2* + H*, with no saddle by assumption", "times": "6", "note": "Many starts of SiH2Cl2* fell apart as they relaxed on the learned potential PET-MAD, so the simulation lets it split and rejoin with no saddle, beside any path that has one. DFT didn't test that.", "reaction_energy_eV": {"rev-vdW-DF2": -0.21, "r²SCAN+rVV10": -0.29, "optB88-vdW": -0.08, "RPBE": -0.07}}, {"step": "SiHCl2* → SiHCl* + Cl*", "times": "2", "rev-vdW-DF2": [-0.06, 0.22, 10.5, 10.9, 11.2], "r²SCAN+rVV10": [-0.02, 0.26, 10.1, 10.5, 10.9], "optB88-vdW": [-0.06, 0.24, 10.3, 10.7, 11.0], "RPBE": [-0.05, 0.22, 10.5, 10.9, 11.2], "bonds_at_the_saddle": "Cl–Si 2.51 Å", "log10_prefactor": 12.8}, {"step": "SiHCl2* → SiCl2* + H*", "times": "4", "rev-vdW-DF2": [0.21, 0.25, 11.1, 11.5, 11.8], "r²SCAN+rVV10": [0.3, 0.3, 10.5, 11.1, 11.4], "optB88-vdW": [0.22, 0.27, 10.9, 11.3, 11.7], "RPBE": [0.19, 0.25, 11.1, 11.5, 11.9], "bonds_at_the_saddle": "Si–H 2.29 Å", "log10_prefactor": 13.7}, {"step": "SiHCl* → SiCl* + H*", "times": "2", "rev-vdW-DF2": [0.13, 0.24, 11.1, 11.5, 11.8], "r²SCAN+rVV10": [0.31, 0.31, 10.4, 11.0, 11.4], "optB88-vdW": [0.12, 0.28, 10.7, 11.2, 11.5], "RPBE": [-0.11, 0.21, 11.4, 11.8, 12.0], "bonds_at_the_saddle": "Si–H 2.22 Å", "log10_prefactor": 13.6}, {"step": "CHCHC* + H* → CHCHCH*", "times": "1/4", "rev-vdW-DF2": [-0.21, 0.43, 8.6, 9.4, 10.0], "r²SCAN+rVV10": [-0.17, 0.46, 8.3, 9.2, 9.8], "optB88-vdW": [-0.32, 0.44, 8.4, 9.3, 9.9], "RPBE": [-0.3, 0.49, 7.9, 8.9, 9.5], "bonds_at_the_saddle": "C–H 1.74 Å", "log10_prefactor": 13.2}, {"step": "CHCHCH* + H* → CH2CHCH*", "times": "1/4", "rev-vdW-DF2": [-0.05, 0.5, 7.6, 8.6, 9.3], "r²SCAN+rVV10": [0.02, 0.58, 6.8, 7.9, 8.7], "optB88-vdW": [-0.14, 0.45, 8.1, 9.0, 9.6], "RPBE": [-0.14, 0.52, 7.4, 8.4, 9.1], "bonds_at_the_saddle": "C–H 1.71 Å", "log10_prefactor": 13.0}, {"step": "CH2CHCH* + H* → CH2CHCH2*", "times": "1/4", "rev-vdW-DF2": [-0.63, 0.29, 10.4, 11.0, 11.3], "r²SCAN+rVV10": [-0.54, 0.37, 9.5, 10.2, 10.7], "optB88-vdW": [-0.7, 0.28, 10.5, 11.0, 11.3], "RPBE": [-0.73, 0.37, 9.6, 10.3, 10.7], "bonds_at_the_saddle": "C–H 1.99 Å", "log10_prefactor": 13.5}, {"step": "CH2CHCH2* + H* → CH3CHCH2*", "times": "1/4", "values": "as above"}, {"step": "CH3CHCH2* → CH3CHCH2(g)", "times": "1/4", "values": "as above"}, {"step": "2 H* → H2*", "times": "3", "rev-vdW-DF2": [-0.04, 0.4, 9.3, 10.1, 10.7], "r²SCAN+rVV10": [-0.05, 0.37, 9.7, 10.4, 10.9], "optB88-vdW": [-0.09, 0.4, 9.4, 10.2, 10.7], "RPBE": [-0.01, 0.47, 8.7, 9.6, 10.2], "bonds_at_the_saddle": "H–H 1.59 Å", "log10_prefactor": 13.7}, {"step": "H2* → H2(g)", "times": "3", "rev-vdW-DF2": [0.58, 0.58, 9.0, 9.9, 10.6], "r²SCAN+rVV10": [0.73, 0.73, 7.4, 8.6, 9.5], "optB88-vdW": [0.52, 0.52, 9.7, 10.5, 11.1], "RPBE": [0.37, 0.37, 11.2, 11.7, 12.1], "log10_prefactor": 15.0}, {"step": "cyclo[CH(Si)CHCHCHCH]* + Cl* → cyclo[CH(SiCl)CHCHCHCH]*", "note": "Its lowest proposed path had no saddle. Any further barrier is the height of a pose on that path over the lowest one.", "rev-vdW-DF2": [0.34, 0.34, 8.8, 9.5, 9.9], "r²SCAN+rVV10": [0.45, 0.45, 7.6, 8.5, 9.1], "optB88-vdW": [0.29, 0.29, 9.4, 9.9, 10.3], "RPBE": [0.27, 0.27, 9.6, 10.1, 10.5], "log10_prefactor": 12.5}, {"step": "cyclo[CH(SiCl)CHCHCHCH]* → (Cp)* + SiCl*", "rev-vdW-DF2": [0.19, 0.65, 6.6, 7.8, 8.7], "r²SCAN+rVV10": [0.38, 0.67, 6.4, 7.7, 8.6], "optB88-vdW": [0.14, 0.58, 7.4, 8.5, 9.3], "RPBE": [-0.05, 0.61, 7.0, 8.2, 9.0], "bonds_at_the_saddle": "Si–C 2.82 Å", "log10_prefactor": 13.6}, {"step": "(Cp)* + H* → CpH*", "rev-vdW-DF2": [-0.37, 0.68, 5.1, 6.4, 7.3], "r²SCAN+rVV10": [-0.43, 0.64, 5.4, 6.7, 7.5], "optB88-vdW": [-0.43, 0.73, 4.6, 5.9, 6.9], "RPBE": [-0.46, 0.71, 4.7, 6.1, 7.0], "bonds_at_the_saddle": "C–H 1.59 Å", "log10_prefactor": 12.3}, {"step": "CpH* → CpH(g)", "rev-vdW-DF2": [2.15, 2.15, -4.3, -0.4, 2.2], "r²SCAN+rVV10": [2.41, 2.41, -7.1, -2.7, 0.3], "optB88-vdW": [2.06, 2.06, -3.3, 0.3, 2.9], "RPBE": [0.99, 0.99, 8.1, 9.8, 10.9], "log10_prefactor": 18.5}, {"step": "SiCl* → Cl* + Si*", "times": "3", "rev-vdW-DF2": [-0.21, 0.32, 8.9, 9.5, 9.9], "r²SCAN+rVV10": [-0.26, 0.32, 9.0, 9.6, 10.0], "optB88-vdW": [-0.17, 0.35, 8.6, 9.2, 9.7], "RPBE": [0.03, 0.52, 6.8, 7.8, 8.4], "bonds_at_the_saddle": "Si–Cl 2.28 Å", "log10_prefactor": 12.3}, {"step": "SiCl2* + Cl* → SiCl3*", "times": "4", "rev-vdW-DF2": [0.22, 0.44, 7.8, 8.7, 9.2], "r²SCAN+rVV10": [0.31, 0.43, 7.9, 8.7, 9.3], "optB88-vdW": [0.08, 0.44, 7.7, 8.6, 9.2], "RPBE": [0.03, 0.42, 8.0, 8.8, 9.3], "bonds_at_the_saddle": "Si–Cl 2.92 Å", "log10_prefactor": 12.5}, {"step": "SiCl3* + H* → SiHCl3*, with no saddle by assumption", "times": "4", "note": "Many starts of SiHCl3* fell apart as they relaxed on the learned potential PET-MAD, so the simulation lets it split and rejoin with no saddle, beside any path that has one. DFT didn't test that.", "reaction_energy_eV": {"rev-vdW-DF2": 0.25, "r²SCAN+rVV10": 0.22, "optB88-vdW": 0.24, "RPBE": 0.23}}, {"step": "SiHCl3* → SiHCl3(g)", "times": "4", "rev-vdW-DF2": [1.57, 1.57, 0.3, 3.1, 5.0], "r²SCAN+rVV10": [1.81, 1.81, -2.3, 1.0, 3.2], "optB88-vdW": [1.52, 1.52, 0.9, 3.6, 5.4], "RPBE": [0.62, 0.62, 10.4, 11.4, 12.1], "log10_prefactor": 16.9}]}]}, "competing_reactions": {"fastest_steps_of_each_reactant_and_ligand": {"Ni(CH2CHCH2)(Cp)*": [{"step": "Ni(CH2CHCH2)(Cp)* → Ni(CH2CHCH2)* + (Cp)*", "rev-vdW-DF2": [-0.08, 0.27, 10.8, 11.3, 11.7], "r²SCAN+rVV10": [-0.08, 0.26, 11.0, 11.4, 11.7], "optB88-vdW": [-0.08, 0.28, 10.7, 11.2, 11.6], "RPBE": [-0.21, 0.19, 11.7, 12.1, 12.3], "bonds_at_the_saddle": "Ni–C 3.15 Å", "log10_prefactor": 13.7}, {"step": "Ni(CH2CHCH2)(Cp)* → Ni(Cp)* + CH2CHCH2*", "values": "as above"}, {"step": "Ni(CH2CHCH2)(Cp)* → Ni(CH2CHCH)(Cp)* + H*", "values": "as above"}, {"step": "Ni(CH2CHCH2)(Cp)* → Ni(CH2CHCH2)Cp(g)", "rev-vdW-DF2": [3.25, 3.25, -15.7, -9.7, -5.5], "r²SCAN+rVV10": [3.56, 3.56, -19.0, -12.4, -7.8], "optB88-vdW": [3.1, 3.1, -14.1, -8.4, -4.4], "RPBE": [1.29, 1.29, 5.2, 7.6, 9.2], "log10_prefactor": 18.9}], "SiH2Cl2*": [{"step": "SiH2Cl2* → SiHCl2* + H*", "rev-vdW-DF2": [-0.21, 0.05, 12.6, 12.6, 12.7], "r²SCAN+rVV10": [-0.29, 0.08, 12.3, 12.4, 12.5], "optB88-vdW": [-0.08, 0.08, 12.3, 12.4, 12.5], "RPBE": [-0.07, 0.08, 12.3, 12.4, 12.5], "bonds_at_the_saddle": "Si–H 2.07 Å", "log10_prefactor": 13.1}, {"step": "SiH2Cl2* → SiH2Cl* + Cl*", "rev-vdW-DF2": [-0.55, 0.57, 6.9, 7.9, 8.6], "r²SCAN+rVV10": [-0.66, 0.66, 5.9, 7.1, 8.0], "optB88-vdW": [-0.45, 0.6, 6.6, 7.6, 8.4], "RPBE": [-0.37, 0.69, 5.6, 6.8, 7.7], "bonds_at_the_saddle": "Cl–Si 2.90 Å", "log10_prefactor": 12.9}, {"step": "SiH2Cl2* → SiH2Cl2(g)", "rev-vdW-DF2": [1.85, 1.85, -2.7, 0.7, 3.0], "r²SCAN+rVV10": [2.15, 2.15, -5.9, -2.0, 0.7], "optB88-vdW": [1.72, 1.72, -1.4, 1.7, 3.9], "RPBE": [1.02, 1.02, 6.1, 7.9, 9.2], "log10_prefactor": 16.9}], "CH2CHCH2*": [{"step": "CH2CHCH2* → CH2CHCH* + H*", "rev-vdW-DF2": [0.63, 0.92, 4.5, 5.9, 7.0], "r²SCAN+rVV10": [0.54, 0.92, 4.5, 5.9, 7.0], "optB88-vdW": [0.7, 0.98, 3.8, 5.3, 6.5], "RPBE": [0.73, 1.1, 2.5, 4.3, 5.6], "bonds_at_the_saddle": "C–H 1.99 Å", "log10_prefactor": 14.0}, {"step": "CH2CHCH2* → CH2CCH2* + H*", "rev-vdW-DF2": [0.74, 1.2, 1.6, 3.5, 4.9], "r²SCAN+rVV10": [0.72, 1.16, 2.0, 3.9, 5.2], "optB88-vdW": [0.85, 1.36, -0.1, 2.1, 3.7], "RPBE": [0.84, 1.43, -0.9, 1.5, 3.1], "bonds_at_the_saddle": "C–H 1.89 Å", "log10_prefactor": 14.1}, {"step": "CH2CHCH2* → CH2CH* + CH2*", "rev-vdW-DF2": [0.84, 1.21, 0.1, 2.2, 3.8], "r²SCAN+rVV10": [0.72, 1.18, 0.4, 2.5, 4.0], "optB88-vdW": [0.83, 1.28, -0.6, 1.6, 3.3], "RPBE": [0.9, 1.32, -1.1, 1.3, 2.9], "bonds_at_the_saddle": "C–C 2.10 Å", "log10_prefactor": 12.9}], "(Cp)*": [{"step": "(Cp)* → cyclo[CCHCHCHCH]* + H*", "rev-vdW-DF2": [0.65, 1.02, 2.5, 4.3, 5.6], "r²SCAN+rVV10": [0.5, 0.87, 4.2, 5.7, 6.7], "optB88-vdW": [0.74, 1.11, 1.6, 3.5, 4.9], "RPBE": [0.62, 1.07, 2.0, 3.9, 5.2], "bonds_at_the_saddle": "C–H 1.82 Å", "log10_prefactor": 13.3}, {"step": "(Cp)* → CHCHCHCHCH*", "rev-vdW-DF2": [0.86, 1.07, 1.0, 2.9, 4.3], "r²SCAN+rVV10": [0.86, 1.11, 0.6, 2.6, 4.0], "optB88-vdW": [0.87, 1.1, 0.7, 2.7, 4.1], "RPBE": [0.92, 1.13, 0.4, 2.4, 3.9], "bonds_at_the_saddle": "C–C 2.09 Å", "log10_prefactor": 12.4}]}, "the_precursor_alone": {"about": "One dose and purge of the precursor on the clean face at 400 °C, in rev-vdW-DF2's simulation.", "gases_given_off_less_taken_up_per_nm2": {"H2(g)": 5.1, "Ni(CH2CHCH2)Cp(g)": -2.6, "CpH(g)": 0.13, "CH3CHCH2(g)": 0.086}, "left_on_each_nm2": {"CHCHC*": 2.2, "cyclo[CCCHCHCH]*": 1.6, "Ni*": 1.5, "cyclo[CH(Si)CHCHCHCH]*": 0.99}, "one_of_its_routes": "Ni(CH2CHCH2)Cp(g) → Ni* + cyclo[CCCHCHCH]* + CHCHC* + 5/2 H2(g)", "steps": [{"step": "Ni(CH2CHCH2)Cp(g) → Ni(CH2CHCH2)(Cp)*", "values": "as above"}, {"step": "Ni(CH2CHCH2)(Cp)* → Ni(CH2CHCH)(Cp)* + H*", "values": "as above"}, {"step": "Ni(CH2CHCH)(Cp)* → Ni(Cp)* + CH2CHCH*", "values": "as above"}, {"step": "Ni(Cp)* → Ni(cyclo[CCHCHCHCH])* + H*", "rev-vdW-DF2": [0.58, 0.79, 6.1, 7.2, 8.1], "r²SCAN+rVV10": [0.54, 0.74, 6.5, 7.6, 8.4], "optB88-vdW": [0.72, 0.96, 4.2, 5.8, 6.8], "RPBE": [0.68, 0.96, 4.2, 5.7, 6.8], "bonds_at_the_saddle": "C–H 1.91 Å", "log10_prefactor": 14.2}, {"step": "Ni(cyclo[CCHCHCHCH])* → Ni* + cyclo[CCHCHCHCH]*", "rev-vdW-DF2": [0.41, 0.71, 4.7, 6.1, 7.0], "r²SCAN+rVV10": [0.43, 0.78, 4.0, 5.4, 6.5], "optB88-vdW": [0.34, 0.64, 5.4, 6.7, 7.5], "RPBE": [0.25, 0.64, 5.5, 6.7, 7.6], "bonds_at_the_saddle": "Ni–C 3.31 Å", "log10_prefactor": 12.3}, {"step": "cyclo[CCHCHCHCH]* → cyclo[CCCHCHCH]* + H*", "rev-vdW-DF2": [0.2, 0.76, 6.9, 8.1, 8.9], "r²SCAN+rVV10": [0.19, 0.83, 6.1, 7.4, 8.3], "optB88-vdW": [0.21, 0.79, 6.6, 7.8, 8.7], "RPBE": [0.29, 0.81, 6.4, 7.7, 8.5], "bonds_at_the_saddle": "C–H 1.85 Å", "log10_prefactor": 14.8}, {"step": "CH2CHCH* → CHCHCH* + H*", "values": "as above"}, {"step": "CHCHCH* → CHCHC* + H*", "values": "as above"}, {"step": "2 H* → H2*", "times": "5/2", "values": "as above"}, {"step": "H2* → H2(g)", "times": "5/2", "values": "as above"}]}, "by_thermodynamics": {"about": "Each reactant's most favourable overall reaction by itself or with the film, whatever its rate, among the calculated solids and this network's gases, by rev-vdW-DF2's free energy at 300 °C.", "Ni(CH2CHCH2)Cp": {"reaction": "12/7 Ni2Si(s) + Ni(CH2CHCH2)Cp(g) → 1/7 Ni31Si12(s) + 11/2 C(s) + 5/2 CH4(g)", "electronic energy, and free energy at 200, 300 and 400 °C with each gas at 1 bar, in eV": {"rev-vdW-DF2": [-4.57, -5.32, -5.46, -5.59], "r²SCAN+rVV10": [-4.67, -5.41, -5.55, -5.68], "optB88-vdW": [-4.69, -5.43, -5.57, -5.7], "RPBE": [-3.77, -4.51, -4.65, -4.78]}, "agreement": "The functionals agree on the sign at 300 °C, where they differ by up to 0.92 eV, or 17% of its mean size."}, "SiH2Cl2": {"reaction": "1/2 Ni2Si(s) + SiH2Cl2(g) → NiSi(s) + 1/2 SiCl4(g) + H2(g)", "electronic energy, and free energy at 200, 300 and 400 °C with each gas at 1 bar, in eV": {"rev-vdW-DF2": [-0.29, -0.46, -0.48, -0.51], "r²SCAN+rVV10": [-0.25, -0.42, -0.45, -0.48], "optB88-vdW": [-0.22, -0.4, -0.42, -0.45], "RPBE": [-0.11, -0.28, -0.31, -0.34]}, "agreement": "The functionals agree on the sign at 300 °C, where they differ by up to 0.17 eV, or 41% of its mean size."}}, "decomposition_in_the_gas": {"method": "Single points in Gaussian bases in our DFT code, on PBE0-D3(BJ) structures, for the single steps that a search with the learned potential OrbMol-v2 found likeliest. Saddles have transition-state theory's rates, and bonds that break without one a ceiling, from rejoining at every collision. The rates are for 10 Pa of the vapour in 100 Pa of N2, and are forward ones alone, so less is lost where the products rejoin. Surfaces, chains and routes of several steps aren't counted, and can be far faster. Against 5 measured rates of silanes' and aluminium alkyls' eliminations at high pressure, the rates were off by a mean factor of 18.1 in ωB97M-V, 19.8 in PBE0-D3(BJ) and 86.0 in r²SCAN-D4. As free-energy barriers, in ωB97M-V, 8 differences between them of over 0.2 eV (0.68 on average) were 29% off, and 100% had the right sign. So ωB97M-V missed our pass mark (tenfold, with differences under 50% off and 85% right in sign). No transition metal's rate was checked, nor the slowing at low pressure. These rates aren't in the simulation.", "Ni(CH2CHCH2)Cp": {"fastest_at_400_°C": "Ni(CH2CHCH2)Cp → NiHCp + CH2CCH2", "doubts": ["Some of these results are doubtful; see the notes after them."], "log10 of a ceiling on the calculated channels' forward rate per second at 200, 300 and 400 °C": {"ωB97M-V": [-7.3, -2.6, 0.7], "PBE0-D3(BJ)": [-8.6, -3.6, -0.2], "r²SCAN-D4": [-12.4, -6.8, -2.9], "ωB97M(2)": [-23.1, -15.6, -10.4], "CCSD(T)": [-15.0, -8.9, -4.7]}, "notes_on_the_results": {"doubts": ["The fastest channel, Ni(CH2CHCH2)Cp → NiHCp + CH2CCH2, needs a change of spin, so its real rate may be lower by many powers of ten.", "ωB97M-V's energy of Ni(CH2CHCH2)Cp → NiHCp + CH2CCH2 is 70 kJ/mol below CCSD(T)'s 337 (both electronic), so the main value is unsure.", "The energy of Ni(CH2CHCH2)Cp → NiHCp + CH2CCH2 by ωB97M(2) lies 97 kJ/mol outside the other functionals' 267 to 313 (all electronic). Either side may be wrong."]}}, "SiH2Cl2": {"fastest_at_400_°C": "SiH2Cl2 → SiHCl + HCl", "log10 of the calculated channels' forward rate per second at 200, 300 and 400 °C": {"ωB97M-V": [-18.9, -13.3, -9.4], "PBE0-D3(BJ)": [-17.4, -12.1, -8.4], "r²SCAN-D4": [-18.2, -12.7, -8.9], "ωB97M(2)": [-19.7, -14.0, -10.0], "CCSD(T)": [-19.3, -13.6, -9.7]}}}}, "simulated_growth": {"about": "Simulated every 25 °C. Growth is the metal's atoms a nm² in the last cycle, and counts from 0.15. It's unlimited, as in chemical vapour deposition, if it's over 30 or if a dose of the precursor by itself still deposits over a quarter as much after 200 to 1,900 s of it, on the shared steps, which lack any traps or routes that this cycle's add. That deposit may then still be changing, by tenfold or more. What one reactant deposits otherwise is named at about that share, and etching is a net loss of the metal. Such rates assume an endless supply of gas. Self-limited growth needn't be saturated, since the cycle may clear the residues that stop a reactant by itself. A window is where growth is self-limited, the metal's share of the deposit is within 9 at.% of the film's, the precursor doesn't go on depositing with its residues, and no foreign solid is named. One is named only if it's favoured at the end of every dose (in unlimited growth, of the precursor's), among the elements and the incomplete set of compounds, nearly all binary, that were calculated. The face also has to hold over one atom a nm² of each of its foreign elements, even if only in whole ligands, so a solid may be favoured within a window too. Of several, the one that gains most for each of its atoms is named, though another may be more stable. All four functionals put every checked deposition from a halide, a carbonyl or RuO4 too far uphill, by about half of its enthalpy's mean size, so a lack of growth, or etching, may be false even where they agree.", "doubt": "Any metal from the precursor by itself grows at this compound face's rates, though it would soon cover the face, so such growth may be false. As the precursor lands, a ligand already lets go of much of its hold on the metal, so its binding includes that, and its first barriers aren't those of the whole molecule. Whether a search finds such a form is partly chance, and can make similar precursors' binding differ by over 2 eV. The precursor's carbon has no sink in the model's main runs, so any that stays shuts the face, and limits the growth by assumption. A lack of deposition by the precursor alone, or a window's upper end, is therefore no sign that it's stable. In the other limit, if its carbon can also become graphite with no barrier, which may be too easy, the precursor alone first goes on depositing at 475 °C in rev-vdW-DF2. Only bare C atoms and chains become graphite, so any other fragments can jam the face, and delay that by over 100 K. ", "rev-vdW-DF2": {"outcomes": {"50 °C": "self-limited growth, off the film's composition", "75 to 300 °C": "self-limited growth, off the film's composition, with solid SiC favoured", "325 to 575 °C": "self-limited growth, off the film's composition, with solid C favoured", "600 to 650 °C": "self-limited growth, off the film's composition"}, "°C": [100, 150, 200, 250, 300, 350, 400], "Ni in a cycle": [2.8, 3.0, 2.8, 2.4, 1.9, 1.8, 1.6], "Si in a cycle": [5.2, 5.7, 5.2, 4.3, 3.7, 3.5, 3.3], "Ni from the precursor alone, with no sink for its carbon": [0.011, 0, 0, 0, 0, 0, 0], "Ni from the precursor alone, if its residues can form solids, and its carbon graphite, with no barrier": [0.011, 0, 0, 0, 0, 0, 0.0099], "C left in broken ligands by its first dose": [12, 15, 18, 19, 19, 20, 20]}, "r²SCAN+rVV10": {"outcomes": {"50 to 100 °C": "self-limited growth, off the film's composition", "125 to 325 °C": "self-limited growth, off the film's composition, with solid SiC favoured", "350 to 375 °C": "self-limited growth, off the film's composition, with solid C favoured", "400 to 475 °C": "self-limited growth, off the film's composition, with solid SiC favoured", "500 to 575 °C": "self-limited growth, off the film's composition, with solid C favoured", "600 to 650 °C": "self-limited growth, off the film's composition, with solid SiC favoured"}, "°C": [100, 150, 200, 250, 300, 350, 400], "Ni in a cycle": [2.2, 1.7, 1.5, 1.2, 1.0, 0.68, 1.5], "Si in a cycle": [4.0, 3.4, 3.1, 2.5, 2.0, 1.4, 3.1], "Ni from the precursor alone, with no sink for its carbon": [0.0058, 0, 0, 0, 0, 0, 0], "Ni from the precursor alone, if its residues can form solids, and its carbon graphite, with no barrier": [0.0058, 0, 0, 0, 0, 0, 0.011], "C left in broken ligands by its first dose": [13, 14, 15, 17, 18, 19, 19]}, "optB88-vdW": {"outcomes": {"50 to 175 °C": "self-limited growth, off the film's composition", "200 to 375 °C": "self-limited growth, off the film's composition, with solid SiC favoured", "400 to 475 °C": "self-limited growth, off the film's composition, with solid C favoured", "500 to 650 °C": "self-limited growth, off the film's composition"}, "°C": [100, 150, 200, 250, 300, 350, 400], "Ni in a cycle": [3.2, 3.5, 3.2, 3.1, 2.9, 2.6, 2.2], "Si in a cycle": [3.2, 3.6, 4.8, 4.8, 5.0, 4.9, 4.3], "Ni from the precursor alone, with no sink for its carbon": [0.014, 0, 0, 0, 0, 0, 0], "Ni from the precursor alone, if its residues can form solids, and its carbon graphite, with no barrier": [0.014, 0, 0, 0, 0, 0, 0.021], "C left in broken ligands by its first dose": [11, 15, 19, 21, 21, 21, 21]}, "RPBE": {"outcomes": {"50 °C": "no growth of Ni2Si", "75 to 650 °C": "self-limited growth, off the film's composition"}, "°C": [100, 150, 200, 250, 300, 350, 400], "Ni in a cycle": [1.7, 2.9, 2.9, 3.4, 3.0, 2.0, 1.7], "Si in a cycle": [1.7, 2.7, 2.7, 3.1, 2.9, 2.0, 1.7], "Ni from the precursor alone, with no sink for its carbon": [0.029, 0, 0, 0, 0, 0, 0], "Ni from the precursor alone, if its residues can form solids, and its carbon graphite, with no barrier": [0.029, 0, 0, 0, 0, 0, 0.0054], "C left in broken ligands by its first dose": [5.8, 9.4, 12, 11, 10, 10, 10], "at_50_°C_where_the_cycles_give_no_growth": {"left_on_each_nm2": {"SiCl*": 7.6, "(Cp)*": 1.8, "Si*": 0.052}, "most_limiting_step": "(Cp)* + H* → CpH*, in the dose and purge of SiH2Cl2. Its barrier on the bare face is 0.71 eV. Made ten times faster both ways, it raises the growth a few cycles later from 0.093 to 0.56, the most of 18 tried that pile up no residue. Over the last 20 of 200 more cycles the mean growth is 0.56 with that haste, and 0.093 without."}}, "rev-vdW-DF2, if every adsorbate crowds every other": {"50 to 75 °C": "no growth of Ni2Si", "100 to 525 °C": "self-limited growth, off the film's composition", "550 °C": "no growth of Ni2Si", "575 to 600 °C": "no growth of Ni2Si; the precursor by itself deposits more if its residues can form Ni3C (which is unstable to its elements at 300 °C, and so stands for an impure film)", "625 to 650 °C": "no growth of Ni2Si"}, "rev-vdW-DF2, if a metal atom can join or leave the film with one halogen, as at a kink": {"50 °C": "self-limited growth, off the film's composition", "75 to 300 °C": "self-limited growth, off the film's composition, with solid SiC favoured", "325 to 575 °C": "self-limited growth, off the film's composition, with solid C favoured", "600 to 650 °C": "self-limited growth, off the film's composition"}}, "one_simulated_cycle": {"about": "Cycle 13 of rev-vdW-DF2's simulation at 225 °C, on each nm². Only the largest amounts are given.", "doses": [{"dose": "Ni(CH2CHCH2)Cp", "gases_given_off_less_taken_up": {"Ni(CH2CHCH2)Cp(g)": -2.7, "H2(g)": 2.2, "CH3CHCH2(g)": 1.0, "SiCl2(g)": 1.0, "CpH(g)": 0.35, "SiHCl3(g)": 0.023}, "left_after_its_purge": {"Si*": 4.0, "CHCHC*": 3.1, "cyclo[CH(Si)CHCHCHCH]*": 1.9, "cyclo[CCCHCHCH]*": 0.74, "SiCl*": 0.15}, "change_in_solids": {"NiSi2(s)": 2.4, "NiSi(s)": 0.34}}, {"dose": "SiH2Cl2", "gases_given_off_less_taken_up": {"SiH2Cl2(g)": -52000, "H2(g)": 52000, "SiCl2(g)": 52000, "SiHCl3(g)": 9.5, "CpH(g)": 2.3, "CH3CHCH2(g)": 1.6, "HCl(g)": 0.018}, "left_after_its_purge": {"Si*": 9.9, "SiCl*": 2.2, "CHCHC*": 1.5, "cyclo[CCCHCHCH]*": 0.29}, "change_in_solids": {"NiSi(s)": 0.25, "NiSi2(s)": -0.25}}]}, "simulated_window_up_to_400_°C": {"rev-vdW-DF2": "none", "r²SCAN+rVV10": "none", "optB88-vdW": "none", "RPBE": "none", "agreement": "No functional has one.", "rev-vdW-DF2, if every adsorbate crowds every other": "none", "rev-vdW-DF2, if a metal atom can join or leave the film with one halogen, as at a kink": "none", "self-limited growth, without the window's other conditions": {"rev-vdW-DF2": "50 to 400 °C", "r²SCAN+rVV10": "50 to 400 °C", "optB88-vdW": "50 to 400 °C", "RPBE": "75 to 400 °C"}}}